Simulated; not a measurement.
{"formula": "MoTe2", "space_group": "P-6m2", "property": "point defect", "of": {"defect": "F on Te's site", "site": ["Te", "2h", "1/3", "2/3", 0.0815]}, "method": {"name": "DD-RSH-CAM supercell at one k-point, with the atoms held where r²SCAN+rVV10 left them after a search in PBEsol, and corrected for its size", "program": "VASP 6.6.1, with our DFT code for the band gap and the permittivities, and pydefect 0.10.1 for the correction", "known_error": "Seventeen donors' levels were 0.19 eV from measured ones on average, but the six deeper than 0.1 eV were 0.4 off and the worst 1.7."}, "notes": ["Only the nearest neighbours are listed, so longer bonds may be left out.", "The remaining notes are on the crystal's structure and ground state.", "Without spin–orbit coupling, a narrow gap in r²SCAN+rVV10 of a compound of Sb, Te, Hg or Tl can be too wide as well as too narrow."], "caution": "Some of these results are doubtful; see the notes after them.", "structure": {"cell": {"a": 3.54, "c": 22.015}, "sites": [["Mo", "1a", 0, 0, 0], ["Mo", "2h", "1/3", "2/3", 0.3222], ["Te", "2g", 0, 0, 0.2406], ["Te", "2g", 0, 0, 0.4037], ["Te", "2h", "1/3", "2/3", 0.0815]], "relaxed_in": "r²SCAN+rVV10", "starting_structure": "a calculated one from the Alexandria database"}, "values": {"host_band_gap_eV": 1.23, "stable_charges": [1, 0], "transition_levels": [{"charges": "+1/0", "above_valence_band_eV": 0.46, "below_conduction_band_eV": 0.78}]}, "ground_state": {"method": "r²SCAN+rVV10", "program": "our DFT code", "energy_above_hull_meV_per_atom": 11, "magnetic_order": "none"}, "notes_on_the_results": {"notes": ["Charges from +1 to −1 were calculated, in a supercell of 81 atoms whose images lie 10.6 Å apart. There, at one mean-value k-point, away from Γ, VASP relaxed eleven defect structures with PBEsol, and then, with r²SCAN+rVV10, the best at each charge that the defect held. A relaxation stops, often at its first step in the second functional, once it is predicted to gain under 4 meV more in the first or 8 meV in the second, and that gain is counted. One that runs out of steps may have up to 50 meV left. The size correction (after Kumagai and Oba) uses a static permittivity of 7.2 to 19.6 by axis. Of three sites it is on the one that is lowest at a charge of +1, by 0.02 and 0.11 eV in PBEsol. Its other charges were started only there, and on another site its levels may differ.", "VASP then ran DD-RSH-CAM on four of the defect's structures and on the perfect cell, with the atoms held. Those are the states that were stable in r²SCAN or might become so, and the hybrid hasn't tested any other charge. The valence-band top is the perfect cell's highest level, moved by r²SCAN's step from its k-point to the true top, and the gap of 1.2 eV is DD-RSH-CAM's by our DFT code. These values leave out spin–orbit coupling, which narrows the ground state's gap by 0.02 eV. DD-RSH-CAM's share of exact exchange falls from 100% at short range to 7% at long range, which is the inverse of the crystal's electronic permittivity, and is half way between at 0.4 Å. Where a band edge is made of d levels whose shell isn't full, DD-RSH-CAM's gap can be far too wide: by 1 to 3 eV in the monoxides from MnO to NiO (Liu et al., 2020, J. Phys.: Condens. Matter 32, 015502). In our tests it is 0.7 eV too wide in TiO₂, whose shell is empty, and in LiCoO₂, whose cobalt has no moment, it is 6.5 eV where HSE06 gives 4.2.", "As the Fermi level rises through the gap, the defect's charge goes from +1 to 0. (+1/0) lies 0.46 eV above the valence-band top and 0.78 eV below the conduction-band bottom. No negative state was found to be stable in the gap (though the crossing (0/−1) lies only 0.17 eV inside the conduction band).", "Counting from the valence-band top, the study from r²SCAN+rVV10's energies, in HSE06's gap of 1.3 eV, has (+1/0) at 0.72 eV. That puts (+1/0) 0.56 eV below HSE06's conduction-band bottom.", "At a charge of +1, it has 3 Mo at 2.26 Å, where Te had 3 Mo at 2.72 Å, and lies 0.7 Å off the site. At a charge of 0, with one unpaired electron and 53% of the atoms' spin on one Mo, it has 3 Mo at 2.17 to 2.91 Å, where Te had 3 Mo at 2.72 Å, and lies 0.7 Å off the site.", "The remaining notes are on the crystal's structure and ground state.", "The crystal lies 11 meV per atom above another structure of this formula, a measured one (COD 9009147) in space group P6_3/mmc."]}, "run_times": {"this_property": ["Our DFT code, r²SCAN DFPT permittivity and Born charges with their ground state (9 atoms, 162 k-points, further k-points of its own for the field's response): 23 s on 16 vCPUs (AMD EPYC).", "Our DFT code, RPA@r²SCAN dielectric matrix at one q-point with its ground state (9 atoms, 9 k-points, 997 empty bands, 150 eV screening cutoff): 46 s on 16 vCPUs (AMD EPYC).", "Our DFT code, DD-RSH-CAM single point, 2 runs (9 atoms, 128 k-points): 79 to 94 s each on 16 vCPUs (AMD EPYC).", "Our DFT code, DD-RSH-CAM's screened stand-in single point with band energies (9 atoms, 128 k-points, bands at 3 k-points): 2.4 min on 16 vCPUs (AMD EPYC).", "Our DFT code, r²SCAN single point, 2 runs (9 atoms): 6 s (49 k-points) and 12 s (242 k-points) on 4 vCPUs (AMD EPYC).", "Our DFT code, r²SCAN single point with band energies, 3 runs (9 atoms): from 11 s (128 k-points, bands at 4 k-points) to 22 s (162 k-points, bands at 75 k-points) on 4 vCPUs (AMD EPYC), summing to 47 s.", "Our DFT code, HSE06 single point with band energies (9 atoms, 128 k-points, bands at 3 k-points): 1.9 min on 16 vCPUs (AMD EPYC).", "Our DFT code, HSE06 single point (9 atoms, 128 k-points): 57 s on 16 vCPUs (AMD EPYC).", "Our DFT code, r²SCAN DFPT Γ-point phonons, permittivity and Born charges with their ground state (9 atoms, 162 k-points, further k-points of its own for the field's response): 67 s on 16 vCPUs (AMD EPYC).", "pydefect, finite-size charge corrections, 15 runs: 2 to 7 s each on 4 vCPUs, summing to 53 s.", "Its runs, timed or not, include those on the perfect crystal, and the semilocal search for the defect's structures."]}}